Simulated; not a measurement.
{"formula": "VCuSb", "space_group": "I4/mmm", "property": "Bader charges", "method": {"name": "r²SCAN, with Bader's analysis of the density", "program": "our DFT code", "known_error": "In our tests on over 100 crystals, our DFT code's and VASP's mean charges of an element differed by 0.01 e in the median, and by about 0.3 e at most, in perchlorates, where our DFT code's match a calculation with all the electrons."}, "notes": ["A Bader charge is not an oxidation state: in a salt it's usually smaller, and in an alloy it also counts how the atoms share the space.", "Our own script averages the atoms' charges, and gives any maximum of the density on a bond between two like atoms of a non-metal or metalloid to those atoms.", "Electrons between the atoms, as in an electride, count as an atom's unless the density has a maximum there.", "The values leave out spin–orbit coupling."], "caution": "The crystal's structure or ground state is in some doubt; see the notes after the results.", "values": {"mean_charges_e": {"V": 0.8, "Cu": -0.3, "Sb": -0.49}, "mean_basin_volumes_Å3": {"V": 11.6, "Cu": 14.3, "Sb": 24.4}}, "structure": {"cell": {"a": 3.923, "c": 13.074}, "sites": [["V", "4c", 0, 0.5, 0], ["Cu", "4e", 0, 0, 0.1401], ["Sb", "4e", 0, 0, 0.3456]], "relaxed_in": "r²SCAN", "starting_structure": "a calculated one from the Alexandria database"}, "ground_state": {"method": "r²SCAN", "program": "our DFT code", "energy_above_hull_meV_per_atom": 55, "magnetic_order": "antiferromagnetic"}, "notes_on_the_results": {"notes": ["The remaining notes are on the crystal's structure and ground state.", "Only some starts reach its moments, and DFT often gives such a metal moments that the real one lacks, so this one's may not be real."]}, "run_times": {"this_property": ["Our DFT code, r²SCAN single point with Bader charges (6 atoms, 1,024 k-points, spin-polarised): 51 s on 16 vCPUs (Intel Xeon)."]}}